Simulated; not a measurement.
{"formula": "La3CoGaS7", "space_group": "P6_3", "property": "band gap and magnetic moments under pressure", "method": {"name": "r²SCAN, from cells of slightly less and more volume with the shape and atoms relaxed, at 0 K", "program": "dft", "known_error": "In our tests of r²SCAN on nine mostly stiff crystals without moments, the gap's dE/d ln V was on average 1.0 eV from the measured one and its dE/dP 7 meV per GPa, though a soft crystal's error per GPa can be many times that, and those tests say nothing of a magnet's slopes."}, "notes": ["The remaining notes are on the crystal's structure and ground state.", "r²SCAN can choose the wrong magnetic order, or give one to a crystal that really has none."], "caution": "The crystal's structure or ground state is in some doubt; see the notes after the results.", "structure": {"cell": {"a": 10.185, "c": 6.088}, "sites": [["La", "6c", 0.143, 0.3736, 0], ["Co", "2a", 0, 0, 0.2938], ["Ga", "2b", "1/3", "2/3", 0.4202], ["S", "2b", "1/3", "2/3", 0.7873], ["S", "6c", 0.0882, 0.2261, 0.553], ["S", "6c", 0.098, 0.5788, 0.2744]], "relaxed_in": "r²SCAN", "starting_structure": "a measured one from the Crystallography Open Database"}, "values": {"gap_slope_with_pressure_meV_per_GPa": -33.3, "gap_slope_with_log_volume_eV": 1.88, "least_direct_gap_slope_with_log_volume_eV": 1.27, "log_moment_slope_with_log_volume": 0.2, "hydrostatic_bulk_modulus_GPa": 56.5}, "ground_state": {"method": "r²SCAN", "program": "dft", "energy_above_hull_meV_per_atom": 3, "band_gap_eV": 1.08, "magnetic_order": "antiferromagnetic", "kind_of_order_is_decided_in_this_method": false}, "notes_on_the_results": {"notes": ["With 2% less and more volume (steps of 0.02 in ln V), and the shape and atoms relaxed, in the same magnetic order, the pressure changes by +1.19 and −1.07 GPa, which is a bulk modulus of 56.5 GPa. Each 1% of volume changes a by 0.17% and c by 0.66%.", "The r²SCAN gap changes by −38 meV when squeezed and by +37 meV when stretched, so dE/d ln V is 1.88 eV and dE/dP is −33.3 meV per GPa.", "The least direct gap changes by −27 meV when squeezed and by +24 meV when stretched, so its dE/d ln V is 1.27 eV and its dE/dP is −22.5 meV per GPa.", "The integral of the spin density's size, which is 0.24 μB per atom, changes by −0.41% when squeezed and by +0.39% when stretched, so d ln m/d ln V is 0.20.", "The remaining notes are on the crystal's structure and ground state.", "The magnetic order is undecided, since the states that were compared may fill their orbitals differently.", "In its magnetic order, a distortion shifts atoms by up to 0.04 Å, which is averaged out in the structure that is given.", "Without a U, the gap in r²SCAN of a compound with moments on an open d shell can be several times too narrow."]}, "run_times": {"this_property": ["r²SCAN relaxation in a fixed cell, 7 runs (48 atoms, 40 k-points, spin-polarised): from 96 s (1 step) to 4.7 min (5 steps) on 16 vCPUs (AMD EPYC), summing to 26 min.", "r²SCAN single point with band energies, 3 runs (48 atoms, 40 k-points, bands at 41 k-points, spin-polarised): 3.3 to 4.1 min each on 16 vCPUs (AMD EPYC), summing to 11 min.", "Together these used 9.9 vCPU-hours."]}}